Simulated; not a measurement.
{"formula": "Na3HoCl6", "space_group": "P2_1/c", "property": "dielectric response", "method": {"name": "r²SCAN perturbation theory for the field, and r²SCAN+rVV10 finite displacements for the vibrations, at 0 K", "program": "our DFT code", "known_error": "In our tests against measurements, in r²SCAN, electronic permittivities of main-group and closed-shell compounds were typically 4% too high (65 crystals), but no tested crystal had 4f in the core without being an oxide."}, "notes": ["The indices and the reflectance, at normal incidence, hold well below the gap and above the vibrations, and the polarisability is by Clausius and Mossotti's relation. A single permittivity is a mean over directions, and the single index and the reflectance follow from the mean electronic permittivity. The principal indices are listed lowest first, and the birefringence is their spread.", "Tensors have x along a and y in the plane of a and b, and a Born tensor is that of the atom at its site's listed position, with a row for each direction of the field. An element's sites are numbered in the structure's order.", "The listed frequencies are harmonic, at Γ and transverse, with each degenerate set given once. Stability away from Γ wasn't calculated.", "The remaining notes are on the crystal's structure and ground state.", "Ho is calculated as trivalent, with its 4f electrons held in the core, so their moment and levels are left out. Its PAW file is pslibrary's, regenerated with an added f projector that was set by agreement with VASP.", "The gap in r²SCAN+rVV10 is usually too narrow, but the 4f levels that are left out, above all Pr's and Tb's, can really lie inside a wide gap, and make the real one narrower still."], "caution": "Some of these results are doubtful; see the notes after them.", "structure": {"cell": {"a": 6.688, "b": 7.215, "c": 11.913, "beta": 122.94}, "sites": [["Na", "2a", 0, 0, 0], ["Na", "4e", 0.2079, 0.0884, 0.7422], ["Ho", "2d", 0.5, 0, 0.5], ["Cl", "4e", 0.1129, 0.1799, 0.4316], ["Cl", "4e", 0.2529, 0.8074, 0.921], ["Cl", "4e", 0.4052, 0.0614, 0.2583]], "relaxed_in": "r²SCAN+rVV10", "starting_structure": "a measured one from the Crystallography Open Database"}, "values": {"static_permittivity": null, "electronic_permittivity": 2.7, "ionic_permittivity": null, "refractive_index": 1.64, "principal_refractive_indices": [1.639, 1.64, 1.648], "birefringence": 0.01, "reflectance_below_the_gap": 0.059, "electronic_polarisability_Å3_per_formula_unit": 20.8, "static_permittivity_tensor": null, "electronic_permittivity_tensor": [[2.69, 0, 0.01], [0, 2.69, 0], [0.01, 0, 2.71]], "born_charges_e": [{"site": "Na1", "mean": 1.16, "tensor": [[1.14, 0.08, -0.1], [-0.08, 1.2, 0.02], [0.1, 0.06, 1.16]]}, {"site": "Na2", "mean": 1.16, "tensor": [[1.15, 0, 0.05], [0.04, 1.18, 0.02], [-0.01, 0.09, 1.15]]}, {"site": "Ho", "mean": 3.46, "tensor": [[3.48, 0.09, 0.1], [-0.01, 3.45, -0.06], [0.04, 0.04, 3.44]]}, {"site": "Cl1", "mean": -1.15, "tensor": [[-1.44, 0.38, -0.15], [0.39, -1.12, 0.12], [-0.15, 0.08, -0.9]]}, {"site": "Cl2", "mean": -1.18, "tensor": [[-1.04, 0.37, -0.16], [0.37, -1.56, 0.29], [-0.16, 0.29, -0.92]]}, {"site": "Cl3", "mean": -1.15, "tensor": [[-0.98, 0.03, 0.26], [0.06, -0.83, 0.17], [0.26, 0.14, -1.63]]}], "infrared_active_frequencies_cm-1": [22, 32, 60, 64, 64, 74, 84, 90, 93, 94, 98, 105, 105, 109, 122, 126, 129, 152, 153, 154, 166, 185, 186, 198, 201, 212, 216, 232, 240, 244, 244, 260, 261], "permittivity_that_each_adds": null, "other_optical_frequencies_cm-1": [54, 59, 74, 85, 88, 96, 103, 109, 117, 126, 138, 143, 150, 158, 161, 164, 180, 189, 224, 233, 235, 246, 280, 280], "highest_polar_longitudinal_frequency_cm-1": 301}, "ground_state": {"method": "r²SCAN+rVV10", "program": "our DFT code", "energy_above_hull_meV_per_atom": 4, "magnetic_order_without_4f_moments": "none"}, "notes_on_the_results": {"notes": ["The static permittivity is too unsure to count as a result. It rests on a polar vibration so soft, at 22 cm⁻¹, that a small error in the forces would change it by more than a fifth. As calculated, the static permittivity would be 6.78 along b, and from 7.14 to 31.6 in the plane of a and c, with a mean of 15.2. The polar vibrations' mean frequency, weighted by what each adds and taken over inverse squares, is only roughly 28 cm⁻¹.", "The lowest optical vibration's kinetic energy is 60% Cl, 24% Ho and 17% Na, and the highest one's 100% Cl.", "The structure's symmetry forbids piezoelectricity.", "The remaining notes are on the crystal's structure and ground state.", "Its volume ends 5% smaller than in the measured structure from which it began, which is beyond the usual error."]}, "run_times": {"this_property": ["Our DFT code, r²SCAN+rVV10 finite-difference Γ-point phonons with their ground state (20 atoms, 24 k-points): 66 min on 16 vCPUs (AMD EPYC).", "Our DFT code, r²SCAN DFPT permittivity and Born charges with their ground state (20 atoms, 24 k-points, 96-point k-mesh for the field's response in a reduced basis): 3.6 min on 16 vCPUs (AMD EPYC).", "Together these used 18 vCPU-hours."]}}